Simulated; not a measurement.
{"formula": "La2NiPt0.75Ti0.25O6", "space_group": "P2_1/c", "property": "random alloy", "of": {"alloy": "La2NiPt1-xTixO6", "x": 0.25}, "method": {"name": "r²SCAN+U (U = 2.4 eV on Ni and 1.4 eV on Ti) on a special quasirandom cell of 120 atoms, at 0 K and without the entropy of mixing; the gap is HSE06's without spin–orbit coupling, from that cell's highest filled level to its lowest empty one", "program": "The DFT code, and icet 4.0 for the arrangement", "known_error": "In our tests on 44 magnetic insulators of 3d metals, HSE06 missed the measured gap, mostly an edge of absorption, by 0.7 eV on average, and was usually too wide."}, "notes": ["The gap is that of one small arrangement, whose outermost levels may lie on a few atoms, so it can differ in a larger cell.", "In our tests two codes' mixing energies differed by up to 1.3 meV per atom, which here would be 0.07 eV in the interaction parameter.", "r²SCAN+U can choose the wrong magnetic order for an end member, or give one to a crystal that really has none.", "Spin–orbit coupling is left out, which may narrow the gap.", "The cell holds only 3 Ti atoms, so it is a rough stand-in for a random alloy.", "The distances are means over each shared site's 6 nearest atoms."], "structure": {"cell": {"a": 5.57, "b": 5.643, "c": 9.655, "beta": 125.14}, "sites": [["La", "4e", 0.2398, 0.0451, 0.7494], ["Ni", "2a", 0, 0, 0], [{"Pt": 0.75, "Ti": 0.25}, "2d", 0.5, 0, 0.5], ["O", "4e", 0.167, 0.2055, 0.4556], ["O", "4e", 0.2507, 0.7123, 0.4547], ["O", "4e", 0.3368, 0.0193, 0.2529]], "relaxed_in": "r²SCAN+U", "starting_structure": "one between the relaxed La2NiPtO6 and La2NiTiO6, both begun in the structure of La2NiPtO6, which is a calculated one from the Open Quantum Materials Database"}, "values": {"band_gap_eV": 3.61, "mixing_energy_meV_per_atom": -0.2, "interaction_parameter_eV_per_shared_site": -0.012, "formation_energy_eV_per_atom": -2.661, "net_spin_moment_μB_per_atom": 0.0, "mean_sizes_of_spin_moments_in_atomic_spheres_μB": {"Ni": 1.67}, "density_g_per_cm3": 7.91, "volume_Å3_per_atom": 12.41, "volume_above_vegards_law_percent": 0.0, "mean_nearest_neighbour_distances_Å": {"Pt–O": 2.03, "Ti–O": 1.97}}, "ground_state": {"method": "r²SCAN+U", "program": "dft", "energy_above_hull_meV_per_atom": 0}, "notes_on_the_results": {"notes": ["The cell's spins were started in the antiferromagnetic order that was found for La2NiPtO6. No other start was tried, so a lower state may exist, and a real alloy's spins may be disordered. The mixing energy is taken from each end member's own lowest state, which for La2NiTiO6 is antiferromagnetic.", "The structure is the supercell's average, in La2NiPtO6's symmetry, and the atoms lie up to 0.08 Å from its sites. A learned potential took the relaxation's first steps, and DFT finished it.", "The formation energy is relative to double hcp La, Ni's fitted energy, fcc Pt, Ti's fitted energy and O₂'s fitted energy."]}, "run_times": {"this_property": ["r²SCAN+U single point, 4 runs (20 atoms): from 9 s (36 k-points, light settings) to 22 s (36 k-points, spin-polarised) on 4 vCPUs (AMD EPYC), summing to 62 s.", "r²SCAN+U single point, 10 runs (spin-polarised): from 9 s (20 atoms, 36 k-points, light settings) to 52 s (40 atoms, 80 k-points) on 16 vCPUs, summing to 3.5 min.", "r²SCAN+U relaxation (20 atoms, 36 k-points, spin-polarised, 6 steps): 11 s on 16 vCPUs (AMD EPYC).", "r²SCAN+U single point with band energies, 4 runs (40 atoms, spin-polarised): from 30 s (12 k-points, bands at 12 k-points) to 84 s (80 k-points, bands at 38 k-points) on 16 vCPUs (AMD EPYC), summing to 4.2 min.", "r²SCAN+U+SOC single point with band energies (40 atoms, 12 k-points, bands at 12 k-points): 6.3 min on 16 vCPUs (AMD EPYC).", "The learned potential PET-OMat, first guess at the structure, which DFT may not use (20 atoms): 7 s on 4 vCPUs (AMD EPYC).", "r²SCAN+U single point, 4 runs (20 atoms): from 8 s (36 k-points, light settings) to 18 s (36 k-points, spin-polarised) on 4 vCPUs (AMD EPYC), summing to 60 s.", "r²SCAN+U single point, 11 runs (spin-polarised): from 8 s (20 atoms, 36 k-points, light settings) to 9.9 min (120 atoms, 36 k-points) on 16 vCPUs (AMD EPYC), summing to 13 min.", "r²SCAN+U relaxation, 2 runs (spin-polarised, 5 steps): 10 s (20 atoms, 36 k-points) and 3.3 min (120 atoms, 8 k-points) on 16 vCPUs (AMD EPYC).", "r²SCAN+U single point with band energies, 5 runs (spin-polarised): from 53 s (40 atoms, 80 k-points, bands at 27 k-points) to 26 min (120 atoms, 36 k-points, bands at 62 k-points) on 16 vCPUs (AMD EPYC), summing to 65 min.", "The learned potential PET-OMat, relaxations of the shaken end members, with the choice of their supercell (120 atoms): 49 s on 4 vCPUs (AMD EPYC).", "icet and the learned potential PET-OMat, search for a special quasirandom structure, and its relaxation to start DFT from (120 atoms): 51 s on 4 vCPUs (AMD EPYC).", "HSE06 single point with band energies (120 atoms, 4 k-points, bands at 3 k-points, spin-polarised): 9.5 min on 32 vCPUs (AMD EPYC).", "Together these used 31 vCPU-hours.", "Of these, the runs added for a random alloy's supercell (methods run: r²SCAN+U, a learned potential, HSE06) used 29 vCPU-hours.", "A calculation may also rest on runs that weren't added for it.", "Its runs, timed or not, include those on its pure end members."]}}